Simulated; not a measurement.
{"formula": "La2Se3", "space_group": "P2_1/m", "property": "refractive index and optical absorption", "method": {"name": "r²SCAN+rVV10 by independent particles, moved to HSE06's gap, without excitons, local fields, phonons or spin–orbit coupling", "program": "dft", "known_error": "In our tests on 54 crystals with direct gaps over 1.2 eV, it missed the refractive index measured below the gap by 3% on average, while Abbe numbers were about a quarter too high, and absorption near the edge was often only half the measured."}, "notes": ["r²SCAN+rVV10 misplaces the f levels of La, so the transitions from or to them are unreliable.", "The onsets share the error of HSE06's gap. In our tests on 150 semiconductors to which it gave 1 to 4 eV, HSE06 missed the measured gap by 0.3 eV on average, and was up to about 1 eV too narrow in ionic ones."], "caution": "Some of these results are doubtful; see the notes after them.", "values": {"refractive_index_at_long_wavelengths": 2.65, "electronic_permittivity": 7.04, "refractive_index_at_589_nm": 2.95, "refractive_index_at_589_nm_by_polarisation": {"at 4° from c": 2.93, "nearly perpendicular to the bc plane": 2.95, "along b": 2.98}, "birefringence_at_long_wavelengths": 0.06, "birefringence_at_589_nm": 0.049, "abbe_number": null, "onset_of_direct_absorption_at_1_per_μm_eV": 1.97, "onset_above_band_gap_eV": 0.57, "onset_of_direct_absorption_at_10_per_μm_eV": 2.95, "direct_absorption_at_589_nm_per_μm": 1.2, "efficiency_of_an_ideal_solar_cell_0.5_μm_thick_by_direct_absorption_percent": 15.2}, "structure": {"cell": {"a": 8.346, "b": 4.262, "c": 8.511, "beta": 93.17}, "sites": [["La", "2e", 0.1878, 0.25, 0.1428], ["La", "2e", 0.2642, 0.25, 0.617], ["Se", "2e", 0.4853, 0.25, 0.3277], ["Se", "2e", 0.8214, 0.25, 0.1089], ["Se", "2e", 0.8829, 0.25, 0.6223]], "relaxed_in": "r²SCAN+rVV10", "starting_structure": "a calculated one from the Alexandria database"}, "ground_state": {"method": "r²SCAN+rVV10", "program": "dft", "energy_above_hull_meV_per_atom": 76, "magnetic_order": "none"}, "notes_on_the_results": {"notes": ["Every transition is moved up by 0.33 eV, which makes the least direct gap 1.40 eV, as in HSE06. That is also its band gap.", "The transition across r²SCAN+rVV10's least direct gap, at Γ, is forbidden or nearly so: its Kane energy 2|p|²/m is under 0.01 eV. The first transition at that point whose mean Kane energy is 1 eV or more lies 1.74 eV higher.", "Direct absorption that is under 1 per μm, but can still matter in a thick piece, begins at the least direct gap of 1.40 eV.", "Some polarisation reaches 1 per μm at 1.93 eV, and at 2.26 eV all of them do, a spread of 0.33 eV. The first polarisation lies at 35° from a and the last at 13° from c, 72° apart.", "Up to 8 eV, the mean ε₂, smoothed by 0.1 eV, has a peak of 10 at 5.7 eV.", "Light of 589 nm lies above the direct gap, so the index there is the real part of a complex one, which we haven't tested and which can change fast with the wavelength. The mean index rises by 0.2173 from 656 to 486 nm, for an Abbe number of 9.0, which doesn't count, since the crystal absorbs at or near those wavelengths.", "Sunlight (AM1.5G) offers 33.1 mA/cm² above the band gap of 1.40 eV, of which a film 500 nm thick on a mirror, with no reflection at its front, absorbs 15.3. With only the radiative loss of a perfect absorber with that gap, a film's efficiency would be 15.2%.", "The remaining notes are on the crystal's structure and ground state.", "The crystal lies 76 meV per atom above another structure of this formula, one built by analogy with a form of Pm₂Se₃, in space group Pnma.", "At its size, the gap in r²SCAN+rVV10 is typically 20 to 40% too narrow, by our tests, and can be under half the real one."]}, "run_times": {"this_property": ["HSE06 single point with band energies (10 atoms, 72 k-points, bands at 3 k-points): 24 s on 16 vCPUs (AMD EPYC).", "r²SCAN+rVV10 single point with independent-particle optics (10 atoms, 60 k-points, 30-point k-mesh for the optics, 172 bands, k·p interpolation between the k-points): 78 s on 4 vCPUs (AMD EPYC).", "r²SCAN+rVV10 single point with independent-particle optics (10 atoms, 60 k-points, 1 k-point for the optics, 65 empty bands): 26 s on 4 vCPUs (AMD EPYC).", "Together these used 13 vCPU-minutes."]}}